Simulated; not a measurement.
{"formula": "MnCo8", "space_group": "I4/mmm", "property": "Bader charges", "method": {"name": "r²SCAN, with Bader's analysis of the density", "program": "our DFT code", "known_error": "In our tests on over 100 crystals, our DFT code's and VASP's mean charges of an element differed by 0.01 e in the median, and by about 0.3 e at most, in perchlorates, where our DFT code's match a calculation with all the electrons."}, "notes": ["A Bader charge is not an oxidation state: in a salt it's usually smaller, and in an alloy it also counts how the atoms share the space.", "Our own script averages the atoms' charges, and gives any maximum of the density on a bond between two like atoms of a non-metal or metalloid to those atoms.", "Electrons between the atoms, as in an electride, count as an atom's unless the density has a maximum there.", "The remaining notes are on the crystal's structure and ground state.", "r²SCAN puts the magnetic metals Cr, Fe and Co too low in energy beside many of their compounds, so one that has been made can seem unstable, most of all where that element is among its competing phases.", "r²SCAN can give a metal moments that are too large, or that the real one lacks, and can choose the wrong order."], "values": {"mean_charges_e": {"Mn": 0.5, "Co": -0.06}, "mean_basin_volumes_Å3": {"Mn": 10.7, "Co": 11.2}}, "structure": {"cell": {"a": 7.516, "c": 3.552}, "sites": [["Mn", "2a", 0, 0, 0], ["Co", "8h", 0.3273, 0.3273, 0], ["Co", "8i", 0.34, 0, 0]], "relaxed_in": "r²SCAN", "starting_structure": "a calculated one from the Alexandria database"}, "ground_state": {"method": "r²SCAN", "program": "our DFT code", "energy_above_hull_meV_per_atom": 44, "magnetic_order": "ferromagnetic"}, "run_times": {"this_property": ["Our DFT code, r²SCAN single point with Bader charges (9 atoms, 1,029 k-points, spin-polarised): 1.8 min on 4 vCPUs (AMD EPYC)."]}}